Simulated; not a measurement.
{"fragment": "N", "formula": "N", "face": "CoAl(110)", "about": "Part of a network of reactions for the thermal atomic layer deposition of CoAl on itself. The slab was cut from the crystal at rev-vdW-DF2's lattice (a = 2.839 Å), and is 6.2 Å thick, with its lowest 50% of atoms held and Al and Co outermost. It's the face that NiAl and RhAl have lowest in rev-vdW-DF2, and its surface energy is 5% above that of CoAl's own lowest, (210), at the middle of the film's range of chemical potentials. In rev-vdW-DF2's tests of this slab with Cl, CO and an adatom, a finer k-mesh than the energies' moved an energy of adsorption by up to 0.02 eV (0.8%), a wider cell (where the site was the same) by 0.006 eV (0.3%), and more held layers by 0.04 eV (1.9%), where the percentages are of those energies' mean size. The clean slab has no moment in rev-vdW-DF2, but r²SCAN+rVV10 has a magnetic state that is 41 meV an atom lower, which isn't used.", "method": "Plane-wave PAW DFT. rev-vdW-DF2 made the structures and vibrations, from starts that learned potentials proposed, and r²SCAN+rVV10, optB88-vdW and RPBE are single points on those structures. optB88-vdW is close kin to rev-vdW-DF2, so their agreement shows little, and RPBE has no dispersion, so it binds large fragments too weakly. A star marks what is adsorbed. Each fragment is alone in its cell on a clean face, where a film that grows is crowded and rough. Energies are electronic, with no zero-point energy unless they say so. The slab is Al32Co32, with its lowest 32 atoms held, in a cell of 0.91 nm² by 20 Å, with a dipole correction. Its k-mesh is 2×2 shifted for structures and 3×3 shifted for energies, which are extrapolated from a Gaussian smearing of 0.2 eV. Each energy had a search for lower electronic states. rev-vdW-DF2's also tested for a magnet, and the other methods have spin only where it found one. Free molecules and solids were relaxed in rev-vdW-DF2 too, in cells and meshes of their own, and each method has one cutoff for them and the slab. Atoms count as bonded within 1.22 times the sum of their covalent radii plus 0.1 Å, and hollows of different stacking aren't told apart. Wavenumbers are with the slab held still, so by the reduced mass the stretch of a bond to one of its atoms is too low, by up to about half where that atom is much the lighter.", "search": "The learned potential PET-MAD relaxed 32 starts, which were made by docking it at random sites. Another learned potential relaxed 48 more starts. DFT relaxed 3 of the proposed structures.", "known_errors": ["Against 9 binding energies of H, O and small molecules on Ru, Rh and Ir, derived from measurements, the mean absolute error was 0.33 eV (29% of the mean size) in rev-vdW-DF2, 0.49 (43%) in r²SCAN+rVV10, 0.33 (29%) in optB88-vdW and 0.29 (25%) in RPBE. In rev-vdW-DF2, all of them were too strong. RPBE's error is mostly that of NH₃ and two alkanes, which it binds too weakly or not at all. In rev-vdW-DF2, 7 differences between them of over 0.2 eV (0.61 on average) were 25% off, and 100% had the right sign. So rev-vdW-DF2 missed our pass mark (0.2 eV and 25%, with differences under 50% off and 85% right in sign). Trends between faces are barely tested. No measured case had a halogen, a precursor or a large ligand, or was on Mo or a compound.", "A random 75 early fragments were searched again, about three times as hard and from another seed. In rev-vdW-DF2 that found a state over 0.1 eV lower (3% of a mean formation energy) in 6 of them, by at most 0.8 eV. The larger ones among them had had about 50 to 65 starts on PET-MAD, where later ones have 112."], "formation_energy_eV": {"reaction": "NH3(g) → N* + 1.5 H2(g)", "rev-vdW-DF2": 0.05, "r²SCAN+rVV10": 0.02, "optB88-vdW": 0.01, "RPBE": 0.61, "range": "0.60 eV, 348% of their mean size (0.04 eV without RPBE)", "signs": "too near zero to tell"}, "in_rev-vdW-DF2": {"bonded": "N to 3 Al and 2 Co", "bonds_to_the_slab_Å": {"N1–Co(s)": [1.76, 1.76], "N1–Al(s)": [2.02, 2.02, 2.42]}, "bader_charge_e": -1.69, "work_function_eV": {"clean": 5.0, "with_it": 4.96}, "d_band_centre_of_the_bonded_atoms_when_clean_eV": -0.72, "largest_move_of_a_slab_atom_Å": 0.29, "wavenumbers_cm-1": "339 457 768", "poses_and_their_eV_above_it_on_the_structures_mesh": [["N to 3 Al and 2 Co", 0.0], ["N to 2 Al and 2 Co", 0.3]], "structure_Å": "N1 0.00 0.00 0.34; Al(s) 0.00 0.00 -2.08; Al(s) -1.62 1.15 -0.01; Al(s) 1.62 -1.15 -0.01; Co(s) 0.98 1.38 -0.13; Co(s) -0.98 -1.38 -0.13"}, "run_times": ["a search for a fragment's poses with the learned potential PET-MAD (65 atoms): 56 s on 16 vCPUs (AMD EPYC).", "relaxations with a learned potential, and not DFT (65 atoms): 4 s on one shared H100.", "rev-vdW-DF2 relaxation of a slab, 4 runs (64 to 65 atoms): 17 to 73 s each on 16 vCPUs (AMD EPYC).", "rev-vdW-DF2 single point on a slab, with a search for lower electronic states, 3 runs (64 to 65 atoms): 13 to 315 s each on 16 vCPUs (AMD EPYC).", "r²SCAN+rVV10 single point on a slab, with a search for lower electronic states, 2 runs (64 to 65 atoms): 79 to 98 s each on 16 vCPUs (AMD EPYC).", "optB88-vdW single point on a slab, with a search for lower electronic states, 2 runs (64 to 65 atoms): 28 to 32 s each on 16 vCPUs (AMD EPYC).", "RPBE single point on a slab, with a search for lower electronic states, 2 runs (64 to 65 atoms): 27 to 28 s each on 16 vCPUs (AMD EPYC).", "rev-vdW-DF2 force constants of an adsorbate by finite differences in the DFT code (65 atoms): 83 s on 16 vCPUs (AMD EPYC)."]}